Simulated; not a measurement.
{"formula": "Y4IrSn3", "space_group": "Pmm2", "property": "relaxed structure and formation energy", "method": {"name": "r²SCAN", "program": "dft", "known_error": "On alloys and other crystals with few anions or none in our tests, it missed measured formation enthalpies by 0.05 eV per atom and volumes by 1.5% on average. Its competing phases and elements may have used any of our builds. Put on one zero, their energies agreed within 0.13 meV per atom in nine of ten, but about one magnetic run in fifty ended in another state."}, "notes": ["The values with spin–orbit coupling rest on a further run, with no atom moved. All the others leave it out.", "The hull is built from a list of measured and predicted phases of these elements, in the same method. Most of those were relaxed by a learned potential and then loosely by DFT, which in a few left the potential's cell as it was.", "In our tests the cohesive energies of 22 transition metals missed by 0.4 eV per atom on average, and a compound carries its elements' errors in proportion.", "The states at the Fermi level are averaged over about 0.1 eV.", "A label such as Y1 counts that element's sites, in the structure's order.", "The formation energy is relative to hcp Y (ferromagnetic in r²SCAN, unlike the real metal; the moments lower that metal by about 40 meV per Y atom), fcc Ir and grey Sn.", "Our list of phases has no other structure of this formula, so none was compared.", "r²SCAN puts grey tin, the reference for Sn, about 0.1 eV per atom too far below white tin, the metal (against the real difference in Mehl et al., arXiv:2010.07168). So a metal's formation energy can be about 0.1 eV too high for each Sn atom, as our fit to measured intermetallics also finds, with a wide scatter. That changes its energy above the hull only where elemental Sn is a competing phase."], "values": {"formation_energy_eV_per_atom": -0.808, "energy_above_hull_meV_per_atom": 87, "cohesive_energy_eV_per_atom": 4.98, "band_gap_eV": 0.0, "states_at_fermi_level_per_eV_per_atom": 0.66, "unenhanced_sommerfeld_coefficient_mJ_per_K2_per_mol_of_atoms": 1.56, "density_g_per_cm3": 7.19, "volume_Å3_per_atom": 26.1, "magnetic_order": "none", "formation_energy_with_spin_orbit_eV_per_atom": -0.805, "band_gap_with_spin_orbit_eV": 0.0, "states_at_fermi_level_with_spin_orbit_per_eV_per_atom": 0.65, "dimensions_of_bonding": 3, "is_polar": true, "nearest_neighbours_Å": {"Ir–Sn": 2.83, "Y–Ir": 2.85, "Sn–Sn": 2.98, "Y–Sn": 3.09}, "neighbours": {"Y1": "1 Ir at 2.85 Å, 6 Sn (4 at 3.17 and 2 at 3.59 Å) and 4 Y at 3.80 Å", "Y2": "5 Sn (4 at 3.09 and 1 at 3.21 Å), 2 Ir at 3.09 Å and 2 Y at 3.56 Å", "Y3": "7 Sn (4 at 3.10, 1 at 3.12 and 2 at 3.33 Å)", "Y4": "4 Ir at 3.11 Å, 3 Sn (1 at 3.11 and 2 at 3.21 Å) and 6 Y (2 at 3.56 and 4 at 3.80 Å)", "Ir": "2 Sn at 2.83 Å and 7 Y (1 at 2.85, 2 at 3.09 and 4 at 3.11 Å)", "Sn1 and Sn3": "2 Sn at 2.98 Å and 7 Y at 3.10 to 3.59 Å", "Sn2": "2 Ir at 2.83 Å and 7 Y (4 at 3.09, 1 at 3.12 and 2 at 3.21 Å)"}, "lowest_mixture_of_other_formulas": [{"formula": "Y3IrSn2", "space_group": "Pnma", "share_of_atoms": 0.5, "formation_energy_eV_per_atom": -0.894, "structure_is_from": "Alexandria"}, {"formula": "Y5Sn4", "space_group": "Pnma", "share_of_atoms": 0.375, "formation_energy_eV_per_atom": -0.891, "structure_is_from": "the Materials Project"}, {"formula": "YIrSn", "space_group": "P-62m", "share_of_atoms": 0.125, "formation_energy_eV_per_atom": -0.91, "structure_is_by_analogy": true}], "energy_above_that_mixture_meV_per_atom": 87}, "structure": {"cell": {"a": 4.352, "b": 4.297, "c": 11.166}, "sites": [["Y", "1a", 0, 0, 0], ["Y", "1b", 0, 0.5, 0.4544], ["Y", "1c", 0.5, 0, 0.6963], ["Y", "1d", 0.5, 0.5, 0.2026], ["Ir", "1a", 0, 0, 0.2551], ["Sn", "1b", 0, 0.5, 0.742], ["Sn", "1c", 0.5, 0, 0.4165], ["Sn", "1d", 0.5, 0.5, 0.9237]], "relaxed_in": "r²SCAN", "before_relaxation": {"source": "a guess, made by putting other elements into a known structure and scaling its cell", "space_group": "Pmm2", "cell": {"a": 4.202, "b": 4.399, "c": 11.289}, "sites": [["Y", "1a", 0, 0, 0], ["Y", "1b", 0, 0.5, 0.4865], ["Y", "1c", 0.5, 0, 0.7112], ["Y", "1d", 0.5, 0.5, 0.2165], ["Ir", "1a", 0, 0, 0.2733], ["Sn", "1b", 0, 0.5, 0.7679], ["Sn", "1c", 0.5, 0, 0.4327], ["Sn", "1d", 0.5, 0.5, 0.9302]]}}, "notes_on_the_results": {"notes": ["DFT reaches this structure both by itself and after a learned potential has taken the relaxation's first steps. No distortion of lower symmetry was looked for, except any that an order of spins or orbitals brings, so the crystal may be unstable against one.", "No lower state came from starting with parallel or opposed spins."]}, "run_times": {"relaxation_and_ground_state": ["The learned potential PET-MAD, first guess at the structure, which DFT may not use (8 atoms): 14 s on 4 vCPUs (AMD EPYC).", "r²SCAN single point, 14 runs (8 atoms): from 15 s (168 k-points, light settings) to 39 s (168 k-points, spin-polarised, light settings) on 4 vCPUs (AMD EPYC), summing to 7.1 min.", "r²SCAN relaxation (8 atoms, 196 k-points, 7 steps): 16 s on 16 vCPUs (AMD EPYC).", "r²SCAN relaxation (8 atoms, 72 k-points, 6 steps): 26 s on 4 vCPUs (AMD EPYC).", "r²SCAN single point with band energies (8 atoms, 240 k-points, bands at 207 k-points): 13 s on 16 vCPUs (AMD EPYC).", "r²SCAN single point with density of states (8 atoms, 96 k-points, 768-point k-mesh for the density of states): 31 s on 4 vCPUs (AMD EPYC).", "r²SCAN+SOC single point with density of states (8 atoms, 96 k-points, 768-point k-mesh for the density of states): 31 s on 16 vCPUs (AMD EPYC).", "Together these used 49 vCPU-minutes."]}}